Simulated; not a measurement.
{"formula": "YNi3Ga2", "space_group": "P6/mmm", "property": "optical response and colour of a metal", "method": {"name": "r²SCAN", "program": "dft", "known_error": "In our tests on 21 metals, its reflectance near 633 nm missed the measured one by 4 percentage points in the median, but by 19 to 28 in copper, TiN and AuAl₂, and in an earlier test by 38 in VN."}, "notes": ["The spectrum is that of independent particles, without local fields or spin–orbit coupling. The free electrons' damping isn't calculated, but taken as 0.1 eV. The transitions between bands are smeared by 0.1 eV, and their lifetimes, which would smooth peaks and dips, are left out.", "A reflectance is a flat surface's at normal incidence, and the colour is that of its mirror reflection in daylight. They and ε are means over polarisations. The film is free-standing and has that mean ε, and the sunlight is AM1.5G. The sphere is far smaller than the wavelength, and a value for a range is a mean over photon energy. The dip is the lowest clear local minimum from 390 to 750 nm, and its place is only rough.", "The lowest plasmon is taken as the first energy at which ε₁ rises through zero with an ε₂ under 2, or under 5 if that zero is sharp. The strongest peak of energy loss can lie far higher. Over 8 eV ε₁ often grazes zero, so the plasmon can be many eV wide, and another zero could have counted. Its energy hasn't been tested against measurement.", "The remaining notes are on the crystal's structure and ground state.", "A real form can lie above another if it is made at high pressure or temperature. DFT can also misrank two forms, as r²SCAN puts rutile above anatase, and hcp Co above bcc."], "values": {"unscreened_plasma_energy_of_free_electrons_eV": 4.02, "least_unscreened_plasma_energy_over_polarisations_eV": 2.14, "polarisation_of_plasmon_and_onset": "along c", "lowest_plasmon_eV": 14.91, "interband_onset_eV": null, "reflectance_percent": {"450 nm": 46, "550 nm": 59, "633 nm": 65, "650 nm": 64}, "permittivity_at_633_nm": {"ε1": -9.4, "ε2": 21}, "dip_in_reflectance": {"wavelength_nm": 720, "reflectance_percent": 61}, "interband_ε2": {"0.5 eV": 81, "0.75 eV": 52, "1 eV": 33, "1.25 eV": 25, "1.5 eV": 24, "2 eV": 19, "3 eV": 10, "5 eV": 7.5}, "plasmonic_quality_−ε1/ε2_at_633_nm": 0.44, "colour_CIELAB": {"L*": 81, "a*": 3, "b*": 13, "C*": 13}, "sunlight_absorbed_by_an_opaque_piece_percent": 39, "daylight_through_a_10_nm_film_percent": 32, "width_of_hyperbolic_range_eV": 0.0, "absorption_of_a_small_sphere_in_water_um2_per_um3": {"400 to 700 nm": 20, "700 to 1350 nm": 4.6}, "mean_interband_ε2_from_800_to_2500_nm": 39}, "structure": {"cell": {"a": 8.864, "c": 3.88}, "sites": [["Y", "1a", 0, 0, 0], ["Y", "2d", "1/3", "2/3", 0.5], ["Ni", "3f", 0.5, 0, 0], ["Ni", "6l", 0.1796, 0.3592, 0], ["Ga", "6k", 0.3159, 0, 0.5]], "relaxed_in": "r²SCAN", "starting_structure": "a measured one from the Crystallography Open Database"}, "ground_state": {"method": "r²SCAN", "program": "dft", "energy_above_hull_meV_per_atom": 14, "magnetic_order": "none"}, "notes_on_the_results": {"notes": ["The free electrons' plasma energy is 4.02 eV (2.1 across c and 6.3 along c). The plasmon is given for light polarised along c, where the crystal conducts best. With the transitions between bands, the lowest plasmon lies at 14.91 eV, where that polarisation's ε₁ rises through zero and ε₂, with the free electrons' part, is 0.72.", "Up to 8 eV, the mean ε₂ of the transitions between bands has a local peak of 13 at 3.6 eV. For light polarised along c, the ε₂ of the transitions between bands is already over 1 at 0.3 eV, the lowest energy that is looked at, so no onset is given. A clear window, in which it stays under 1 just above the plasmon, is looked for only where the plasmon lies under 5 eV.", "At 633 nm, by axis, ε is −5.6 + 24i across c and −17 + 17i along c. Depending on the polarisation, it reflects 61% across c and 74% along c, a contrast of 13 points.", "The absorption of a small sphere of it in water has no strong, clear peak between 0.5 and 5 eV, but rises to 68 μm² per μm³ by 5 eV. The sphere's plasmon needs ε₁ near −3.5 and a small ε₂.", "From 2.49 eV to 3.66 eV, ε₁ is negative for one polarisation and positive for another, and that is the widest of several such stretches. But to count as hyperbolic it has to be larger in size than ε₂ in both, and no such range is 0.05 eV wide. Within that stretch it comes nearest at 2.68 eV, where ε is 2.4 + 12i across c and −4.4 + 8.7i along c.", "The remaining notes are on the crystal's structure and ground state.", "The crystal lies 14 meV per atom above another structure of this formula, one built by analogy with a form of TbNi₃Ga₂, in space group P-62m."]}, "run_times": {"this_property": ["r²SCAN single point with independent-particle optics (18 atoms, 275 k-points, 141 empty bands): 88 min on 4 vCPUs (AMD EPYC)."]}}